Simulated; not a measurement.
{"formula": "Ti2MnPtC", "space_group": "P4/mmm", "property": "electric field gradients and quadrupole couplings", "method": {"name": "r²SCAN", "program": "dft", "known_error": "These runs use the DFT code's usual PAW data, as the ground state did."}, "notes": ["The gradients are for atoms at rest. Vzz is the tensor's principal value of largest size. A coupling is the size of eQVzz/h, for the isotope's tabulated quadrupole moment Q (Stone, IAEA, INDC(NDS)-0833, 2021).", "Spin–orbit coupling is left out, which can move the gradients at and beside Pt. In our tests it moved some heavy elements' by next to nothing, and Bi's in Bi₂Se₃ by over half.", "We haven't compared a gradient at Pt with measurement, so the known error doesn't cover it.", "The gradients are those of the magnetic state, whose order, uneven filling of the orbitals or slight distortion can give a site a gradient or an asymmetry that the structure's symmetry forbids. Where it makes a site's atoms differ, the largest is given. An NQR line leaves out the hyperfine field of that order, which would split it.", "The remaining notes are on the crystal's structure and ground state.", "r²SCAN can give a metal moments that are too large, or that the real one lacks, and can choose the wrong order."], "caution": "Some of these results are doubtful; see the notes after them.", "structure": {"cell": {"a": 4.167, "c": 3.882}, "sites": [["Ti", "2e", 0, 0.5, 0.5], ["Mn", "1a", 0, 0, 0], ["Pt", "1c", 0.5, 0.5, 0], ["C", "1b", 0, 0, 0.5]], "relaxed_in": "r²SCAN", "starting_structure": "a calculated one from the Alexandria database"}, "values": {"sites": {"Ti": {"Vzz_1e21_V_per_m2": -10.3, "asymmetry": 0.24, "isotope": "49Ti", "quadrupole_coupling_size_MHz": 61.3, "highest_NQR_line_MHz": 13.1}, "Mn": {"Vzz_1e21_V_per_m2": -9.79, "asymmetry": 0.0, "isotope": "55Mn", "quadrupole_coupling_size_MHz": 78.1, "highest_NQR_line_MHz": 23.4}, "Pt": {"Vzz_1e21_V_per_m2": 1.59, "asymmetry": 0.0, "Vzz_axis": "along c"}, "C": {"Vzz_1e21_V_per_m2": 0.44, "asymmetry": 0.0}}}, "ground_state": {"method": "r²SCAN", "program": "dft", "energy_above_hull_meV_per_atom": 132, "magnetic_order": "antiferromagnetic"}, "notes_on_the_results": {"notes": ["By Löwdin's projections in the DFT code, Pt's d orbitals hold 8.97 electrons, and dxy + dx²−y² − (dxz + dyz)/2 − dz² is +0.08, with z along the axis of Vzz. These counts move charge from anions to cations, so they compare only between sites with like neighbours, and to about 0.03 electron. A positive imbalance makes Vzz more positive, but uneven p orbitals, which aren't counted, often outweigh it.", "The gradient at Pt is what is left of large parts that cancel.", "At Ti, Mn and C, a coarser mesh of k-points may change the gradient by up to a quarter, or by 0.04 × 10²¹ V/m² where it is small."]}, "run_times": {"this_property": ["r²SCAN single point with electric field gradients (10 atoms, 2,800 k-points, spin-polarised): 50 s on 16 vCPUs (Intel Xeon).", "r²SCAN single point with electric field gradients on a coarser k-mesh as a check (10 atoms, 1,352 k-points, spin-polarised): 2.4 min on 4 vCPUs (Intel Xeon).", "r²SCAN single point (10 atoms, 648 k-points, spin-polarised): 73 s on 4 vCPUs (Intel Xeon).", "Together these used 28 vCPU-minutes."]}}